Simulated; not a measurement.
{"formula": "BiCuO3", "space_group": "Pnma", "property": "shifts of the vibrations at Γ with pressure", "method": {"name": "harmonic modes at Γ, from force constants by perturbation theory in r²SCAN, in cells with 2% less and more volume, with the shape and atoms relaxed", "program": "The DFT code, with our own scripts for the modes and their slopes", "known_error": "In our tests on 14 insulators without moments, half of 62 measured slopes, all under 10 cm⁻¹ per GPa, were met within 0.4, and nine in ten within 1.1."}, "notes": ["A Grüneisen parameter is −d ln ν/d ln V, and a slope is that times the frequency over the bulk modulus, both at zero pressure and 0 K.", "In our tests, two codes' Grüneisen parameters differed by up to 0.15 for lines above 170 cm⁻¹, and mostly by up to 0.4 for those from 90 to 150, and none under 90 was compared. For a line near 90 cm⁻¹ that pressure softens fast, they were −5.9 and −4.4.", "Polar modes are taken at their transverse frequencies.", "The vibrations are calculated without spin–orbit coupling, which can shift them with such heavy atoms.", "The remaining notes are on the crystal's structure and ground state.", "r²SCAN binds monovalent Cu in oxides too weakly against divalent Cu and the metal, by about 0.1 eV for each Cu atom in our test against measurement. So it makes Cu₂O unstable against CuO and Cu, though the real one is stable.", "r²SCAN puts Cu's and Ag's filled d levels too high, so such a compound's gap is typically 0.8 to 1.5 eV too narrow, and can close."], "caution": "The crystal's structure or ground state is in some doubt; see the notes after the results.", "values": {"highest_mode_slope_cm-1_per_GPa": 7.7, "highest_mode_gruneisen_parameter": 0.48, "least_gruneisen_parameter_of_modes_from_50_cm-1": -0.6, "modes": [{"frequency_cm-1": 59, "symmetry": "Ag", "allowed_in": "Raman", "gruneisen_parameter": 0.8, "slope_cm-1_per_GPa": 1.1, "kinetic_energy_and_motion": "Bi 90%"}, {"frequency_cm-1": 72, "symmetry": "B3g", "allowed_in": "Raman", "gruneisen_parameter": 0.9, "slope_cm-1_per_GPa": 1.6, "kinetic_energy_and_motion": "Bi 93%"}, {"frequency_cm-1": 74, "symmetry": "Au", "allowed_in": "neither Raman nor infrared", "gruneisen_parameter": 1.5, "slope_cm-1_per_GPa": 2.6, "kinetic_energy_and_motion": "O 52%, Cu 44%"}, {"frequency_cm-1": 77, "symmetry": "B1g", "allowed_in": "Raman", "gruneisen_parameter": 0.0, "slope_cm-1_per_GPa": 0.0, "kinetic_energy_and_motion": "O 98%"}, {"frequency_cm-1": 80, "symmetry": "B1u", "allowed_in": "infrared", "gruneisen_parameter": 0.2, "slope_cm-1_per_GPa": 0.3, "kinetic_energy_and_motion": "Bi 82%"}, {"frequency_cm-1": 95, "symmetry": "B3u", "allowed_in": "infrared", "gruneisen_parameter": -0.2, "slope_cm-1_per_GPa": -0.5, "kinetic_energy_and_motion": "Bi 72%, Cu 21%"}, {"frequency_cm-1": 106, "symmetry": "B2u", "allowed_in": "infrared", "gruneisen_parameter": 0.9, "slope_cm-1_per_GPa": 2.1, "kinetic_energy_and_motion": "Cu 47%, O 30%, Bi 23%"}, {"frequency_cm-1": 106, "symmetry": "B2g", "allowed_in": "Raman", "gruneisen_parameter": 0.3, "slope_cm-1_per_GPa": 0.7, "kinetic_energy_and_motion": "Bi 95%"}, {"frequency_cm-1": 112, "symmetry": "Au", "allowed_in": "neither Raman nor infrared", "gruneisen_parameter": 0.2, "slope_cm-1_per_GPa": 0.6, "kinetic_energy_and_motion": "Bi 82%"}, {"frequency_cm-1": 114, "symmetry": "Ag", "allowed_in": "Raman", "gruneisen_parameter": 0.6, "slope_cm-1_per_GPa": 1.6, "kinetic_energy_and_motion": "Bi 93%"}, {"frequency_cm-1": 129, "symmetry": "B3g", "allowed_in": "Raman", "gruneisen_parameter": -0.6, "slope_cm-1_per_GPa": -1.7, "kinetic_energy_and_motion": "O 96%"}, {"frequency_cm-1": 143, "symmetry": "B1u", "allowed_in": "infrared", "gruneisen_parameter": 1.1, "slope_cm-1_per_GPa": 3.7, "kinetic_energy_and_motion": "Cu 56%, Bi 28%, O 17%"}, {"frequency_cm-1": 144, "symmetry": "B2g", "allowed_in": "Raman", "gruneisen_parameter": 0.0, "slope_cm-1_per_GPa": 0.0, "kinetic_energy_and_motion": "Bi 97%"}, {"frequency_cm-1": 147, "symmetry": "B1g", "allowed_in": "Raman", "gruneisen_parameter": 0.5, "slope_cm-1_per_GPa": 1.6, "kinetic_energy_and_motion": "Bi 98%"}, {"frequency_cm-1": 159, "symmetry": "B3u", "allowed_in": "infrared", "gruneisen_parameter": 0.7, "slope_cm-1_per_GPa": 2.6, "kinetic_energy_and_motion": "Cu 67%, Bi 20%"}, {"frequency_cm-1": 170, "symmetry": "B2u", "allowed_in": "infrared", "gruneisen_parameter": 0.86, "slope_cm-1_per_GPa": 3.4, "kinetic_energy_and_motion": "Cu 51%, O 40%"}, {"frequency_cm-1": 178, "symmetry": "Au", "allowed_in": "neither Raman nor infrared", "gruneisen_parameter": 0.26, "slope_cm-1_per_GPa": 1.1, "kinetic_energy_and_motion": "Cu 59%, O 37%"}, {"frequency_cm-1": 180, "symmetry": "Ag", "allowed_in": "Raman", "gruneisen_parameter": 0.01, "slope_cm-1_per_GPa": 0.0, "kinetic_energy_and_motion": "O 87%"}, {"frequency_cm-1": 189, "symmetry": "B3u", "allowed_in": "infrared", "gruneisen_parameter": 0.3, "slope_cm-1_per_GPa": 1.3, "kinetic_energy_and_motion": "Bi 37%, Cu 35%, O 29%"}, {"frequency_cm-1": 201, "symmetry": "B1u", "allowed_in": "infrared", "gruneisen_parameter": 0.88, "slope_cm-1_per_GPa": 4.1, "kinetic_energy_and_motion": "O 51%, Cu 43%"}, {"frequency_cm-1": 219, "symmetry": "B1u", "allowed_in": "infrared", "gruneisen_parameter": -0.23, "slope_cm-1_per_GPa": -1.2, "kinetic_energy_and_motion": "O 55%, Cu 30%"}, {"frequency_cm-1": 222, "symmetry": "B2u", "allowed_in": "infrared", "gruneisen_parameter": -0.08, "slope_cm-1_per_GPa": -0.4, "kinetic_energy_and_motion": "Cu 53%, O 47%"}, {"frequency_cm-1": 224, "symmetry": "Au", "allowed_in": "neither Raman nor infrared", "gruneisen_parameter": -0.05, "slope_cm-1_per_GPa": -0.3, "kinetic_energy_and_motion": "Cu 67%, O 30%"}, {"frequency_cm-1": 241, "symmetry": "B2g", "allowed_in": "Raman", "gruneisen_parameter": -0.05, "slope_cm-1_per_GPa": -0.3, "kinetic_energy_and_motion": "O 95%"}, {"frequency_cm-1": 243, "symmetry": "B2u", "allowed_in": "infrared", "gruneisen_parameter": 0.32, "slope_cm-1_per_GPa": 1.8, "kinetic_energy_and_motion": "Cu 63%, O 35%"}, {"frequency_cm-1": 244, "symmetry": "Au", "allowed_in": "neither Raman nor infrared", "gruneisen_parameter": 0.42, "slope_cm-1_per_GPa": 2.4, "kinetic_energy_and_motion": "Cu 55%, O 38%"}, {"frequency_cm-1": 249, "symmetry": "B3u", "allowed_in": "infrared", "gruneisen_parameter": 0.28, "slope_cm-1_per_GPa": 1.6, "kinetic_energy_and_motion": "O 69%, Cu 29%"}, {"frequency_cm-1": 287, "symmetry": "B1u", "allowed_in": "infrared", "gruneisen_parameter": 0.28, "slope_cm-1_per_GPa": 1.8, "kinetic_energy_and_motion": "Cu 64%, O 33%"}, {"frequency_cm-1": 310, "symmetry": "B3u", "allowed_in": "infrared", "gruneisen_parameter": -0.16, "slope_cm-1_per_GPa": -1.2, "kinetic_energy_and_motion": "Cu 53%, O 44%"}, {"frequency_cm-1": 325, "symmetry": "Ag", "allowed_in": "Raman", "gruneisen_parameter": 0.24, "slope_cm-1_per_GPa": 1.8, "kinetic_energy_and_motion": "O 96%"}, {"frequency_cm-1": 356, "symmetry": "B2g", "allowed_in": "Raman", "gruneisen_parameter": -0.24, "slope_cm-1_per_GPa": -2.0, "kinetic_energy_and_motion": "O 100%"}, {"frequency_cm-1": 389, "symmetry": "B3g", "allowed_in": "Raman", "gruneisen_parameter": 0.84, "slope_cm-1_per_GPa": 7.7, "kinetic_energy_and_motion": "O 98%"}, {"frequency_cm-1": 421, "symmetry": "Ag", "allowed_in": "Raman", "gruneisen_parameter": 0.52, "slope_cm-1_per_GPa": 5.1, "kinetic_energy_and_motion": "O 100%"}, {"frequency_cm-1": 434, "symmetry": "B2g", "allowed_in": "Raman", "gruneisen_parameter": 0.44, "slope_cm-1_per_GPa": 4.5, "kinetic_energy_and_motion": "O 100%"}, {"frequency_cm-1": 464, "symmetry": "B1u", "allowed_in": "infrared", "gruneisen_parameter": 0.19, "slope_cm-1_per_GPa": 2.1, "kinetic_energy_and_motion": "O 93%"}, {"frequency_cm-1": 468, "symmetry": "B2u", "allowed_in": "infrared", "gruneisen_parameter": 0.56, "slope_cm-1_per_GPa": 6.1, "kinetic_energy_and_motion": "O 83%, Cu 16%"}, {"frequency_cm-1": 480, "symmetry": "B3u", "allowed_in": "infrared", "gruneisen_parameter": 0.07, "slope_cm-1_per_GPa": 0.8, "kinetic_energy_and_motion": "O 88%"}, {"frequency_cm-1": 503, "symmetry": "B1g", "allowed_in": "Raman", "gruneisen_parameter": 0.57, "slope_cm-1_per_GPa": 6.7, "kinetic_energy_and_motion": "O 100%"}, {"frequency_cm-1": 505, "symmetry": "Ag", "allowed_in": "Raman", "gruneisen_parameter": 0.29, "slope_cm-1_per_GPa": 3.4, "kinetic_energy_and_motion": "O 100%"}, {"frequency_cm-1": 515, "symmetry": "B1u", "allowed_in": "infrared", "gruneisen_parameter": 0.35, "slope_cm-1_per_GPa": 4.2, "kinetic_energy_and_motion": "O 92%"}, {"frequency_cm-1": 532, "symmetry": "B3g", "allowed_in": "Raman", "gruneisen_parameter": 0.44, "slope_cm-1_per_GPa": 5.4, "kinetic_energy_and_motion": "O 100%; stretches Cu–O"}, {"frequency_cm-1": 543, "symmetry": "B3u", "allowed_in": "infrared", "gruneisen_parameter": 0.48, "slope_cm-1_per_GPa": 6.1, "kinetic_energy_and_motion": "O 79%, Cu 21%; stretches Cu–O"}, {"frequency_cm-1": 547, "symmetry": "B1g", "allowed_in": "Raman", "gruneisen_parameter": 0.49, "slope_cm-1_per_GPa": 6.3, "kinetic_energy_and_motion": "O 100%; stretches Cu–O"}, {"frequency_cm-1": 548, "symmetry": "Au", "allowed_in": "neither Raman nor infrared", "gruneisen_parameter": 0.45, "slope_cm-1_per_GPa": 5.8, "kinetic_energy_and_motion": "O 92%"}, {"frequency_cm-1": 555, "symmetry": "B1u", "allowed_in": "infrared", "gruneisen_parameter": 0.39, "slope_cm-1_per_GPa": 5.0, "kinetic_energy_and_motion": "O 64%, Cu 35%; stretches Cu–O"}, {"frequency_cm-1": 581, "symmetry": "B2g", "allowed_in": "Raman", "gruneisen_parameter": 0.42, "slope_cm-1_per_GPa": 5.7, "kinetic_energy_and_motion": "O 98%"}, {"frequency_cm-1": 593, "symmetry": "B3u", "allowed_in": "infrared", "gruneisen_parameter": 0.29, "slope_cm-1_per_GPa": 4.1, "kinetic_energy_and_motion": "O 83%, Cu 16%"}, {"frequency_cm-1": 596, "symmetry": "B1g", "allowed_in": "Raman", "gruneisen_parameter": 0.46, "slope_cm-1_per_GPa": 6.4, "kinetic_energy_and_motion": "O 100%; stretches Cu–O"}, {"frequency_cm-1": 607, "symmetry": "Au", "allowed_in": "neither Raman nor infrared", "gruneisen_parameter": 0.4, "slope_cm-1_per_GPa": 5.7, "kinetic_energy_and_motion": "O 77%, Cu 23%; stretches Cu–O"}, {"frequency_cm-1": 610, "symmetry": "B2u", "allowed_in": "infrared", "gruneisen_parameter": 0.4, "slope_cm-1_per_GPa": 5.8, "kinetic_energy_and_motion": "O 75%, Cu 25%; stretches Cu–O"}, {"frequency_cm-1": 614, "symmetry": "Ag", "allowed_in": "Raman", "gruneisen_parameter": 0.54, "slope_cm-1_per_GPa": 7.8, "kinetic_energy_and_motion": "O 100%; stretches Cu–O"}, {"frequency_cm-1": 627, "symmetry": "B2g", "allowed_in": "Raman", "gruneisen_parameter": 0.43, "slope_cm-1_per_GPa": 6.2, "kinetic_energy_and_motion": "O 99%"}, {"frequency_cm-1": 633, "symmetry": "B3g", "allowed_in": "Raman", "gruneisen_parameter": 0.51, "slope_cm-1_per_GPa": 7.6, "kinetic_energy_and_motion": "O 100%; stretches Cu–O"}, {"frequency_cm-1": 646, "symmetry": "Au", "allowed_in": "neither Raman nor infrared", "gruneisen_parameter": 0.54, "slope_cm-1_per_GPa": 8.2, "kinetic_energy_and_motion": "O 70%, Cu 30%; stretches Cu–O"}, {"frequency_cm-1": 653, "symmetry": "B3u", "allowed_in": "infrared", "gruneisen_parameter": 0.57, "slope_cm-1_per_GPa": 8.6, "kinetic_energy_and_motion": "O 73%, Cu 27%; stretches Cu–O"}, {"frequency_cm-1": 663, "symmetry": "B2u", "allowed_in": "infrared", "gruneisen_parameter": 0.57, "slope_cm-1_per_GPa": 8.8, "kinetic_energy_and_motion": "O 75%, Cu 24%; stretches Cu–O"}, {"frequency_cm-1": 687, "symmetry": "B1u", "allowed_in": "infrared", "gruneisen_parameter": 0.48, "slope_cm-1_per_GPa": 7.7, "kinetic_energy_and_motion": "O 72%, Cu 27%; stretches Cu–O"}], "bulk_modulus_GPa": 43, "percent_change_of_axes_for_1_percent_of_volume": {"a": 0.3, "b": 0.16, "c": 0.54}}, "structure": {"cell": {"a": 8.892, "b": 6.124, "c": 5.299}, "sites": [["Bi", "4c", 0.1832, 0.25, 0.5123], ["Cu", "4a", 0, 0, 0], ["O", "4c", 0.4266, 0.25, 0.6507], ["O", "8d", 0.1701, 0.4963, 0.8163]], "relaxed_in": "r²SCAN", "starting_structure": "a calculated one from the Alexandria database"}, "ground_state": {"method": "r²SCAN", "program": "dft", "energy_above_hull_meV_per_atom": 28, "magnetic_order": "none"}, "notes_on_the_results": {"notes": ["A separate calculation of its harmonic spectrum, by frozen waves, found no imaginary mode at its own wavevectors.", "The remaining notes are on the crystal's structure and ground state.", "The crystal's relaxation moved far from the starting structure."]}, "run_times": {"this_property": ["r²SCAN relaxation in a fixed cell, 8 runs (20 atoms, 120 k-points): from 12 s (2 steps) to 28 s (5 steps) on 16 vCPUs (AMD EPYC), summing to 2.6 min.", "r²SCAN DFPT Γ-point phonons with their ground state, 4 runs (20 atoms): from 1.9 min (90 k-points) to 4.0 min (320 k-points) on 16 vCPUs, summing to 12 min.", "Together these used 4.0 vCPU-hours."]}}